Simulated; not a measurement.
{"material": "amorphous Ta₂O₅", "defect": "B in place of Ta", "method": "These results are calculated by density functional theory, in the hybrid HSE06 unless a key names another functional. The film is modelled by 6 periodic cells, with no surface, which were chosen from 8 for a low energy and a wide gap. First the learned potential PET-MAD-S 1.6 quenched them from the melt at about 70 K/ps, with springs to keep hot anions from pairing. r²SCAN then aged each by keeping whichever of over 100 local disturbances lowered it, and r²SCAN+rVV10 relaxed it to zero stress. Plain r²SCAN then relaxed its atoms once more. Each site is a random Ta atom of a cell. The film only relaxes about the defect, and isn't melted or annealed with it, so an impurity that was there during growth may be bonded otherwise. Our plane-wave PAW DFT code relaxed each charge at fixed volume and spin, first in r²SCAN (500 eV) from distorted starts and from the neighbouring charges' structures, and then in HSE06 (450 eV) from the best of those, at Γ. Spin–orbit coupling and zero-point motion are left out. Charged cells have Kumagai and Oba's correction, and vertical levels that of Gake et al., both in our own code, with the film's dielectric constants from perturbation theory in r²SCAN, at Γ in one to three of its cells.", "known_error": "In our tests, mostly on vacancies, H and main-group guests in oxides and nitrides, a site's thermodynamic level in HSE06 moved by 0.05 eV in VASP at the same structures (root mean square), by 0.2 in a cell four times as large, and by 0.2 with 60% more starts, which moved a mean of six sites by 0.1. Most hardly moved, and a few by 1 eV or more. Those starts moved HSE06's vertical levels by 0.4 eV, and formation energies in both HSE06 and r²SCAN by 0.2, apart from two sites in Si₃N₄. Where we compared them, HSE06's gaps of such cells lay from about 1.5 eV under measured ones (SiO₂ and AlN) to about 1 over (Nb₂O₅), so whether a level near an edge is in a real film's gap isn't settled.", "check_against_measurements": "In HSE06, eleven vertical levels in amorphous oxides were 0.9 eV from measured absorption, photoemission and detrapping energies (root mean square), which misses our bar of 0.6, though an absorption also has the attraction that these leave out. The error in a change was 1.2 eV, against 2.1 for predicting none. HSE06's thermodynamic levels in two silicate glasses failed against redox potentials in melts: under 80% of pairs were in order, and changes were worse than predicting none. A melt compensates each charge and these cells don't, and the errors follow the defect's charge, by about 1 eV for each unit.", "definitions": "A level is the Fermi level at which two relaxed charges are equal in energy, whatever barrier lies between them. A vertical level keeps the atoms of its first charge, and has no attraction between electron and hole. Each method's edges are its own highest filled and lowest empty levels of the same cell with nothing added. They can be tail states, and they and the film's own traps can lie on the miscoordinated atoms that a fast quench leaves. U is the level at which a charge gains an electron less that at which it loses one. It is given only at sites where every carrier is on or beside the defect, and the spin on the B changes in both steps with no bond between anions made or broken, so its mean needn't be the difference of the mean levels. A carrier counts as spread if under about half of it lies in a sphere of 15 atoms' volume. So small a cell can't hold a shallow, hydrogen-like state. A state with no unpaired electron is spin-restricted. Each method has its own state of each charge, which is the lowest that it found, except that one with a spread carrier has to be 0.7 eV lower to count, and one with a carrier trapped elsewhere 0.5 eV. Charges that weren't tried can be lower, as the film itself can trap further carriers. A bond is any contact within 0.45 Å of the covalent radii's sum that no third atom bridges at over 80°. Formation energies have the Fermi level at the method's own valence edge, and exchange atoms with α-rhombohedral B and bcc Ta. They leave out what the glass itself gained, where undoing the defect shows a gain. If the B held all the change, its formal valence would be the charge plus 5. An atom's spin or share is that in its Voronoi cell.", "charges_tried": ["0", "−1", "−2"], "site": "2 of 6", "place_angstrom": [2.46, 8.34, 2.86], "bonds_of_the_Ta_that_was_there_in_r2scan": "O at 1.85, O at 1.86, O at 1.89, O at 1.94, O at 2.07 Å", "the_host_cells_atoms_by_number_of_bonds_in_r2scan": {"O": {"2": 39, "3": 36}, "Ta": {"5": 3, "6": 19, "7": 7, "8": 1}}, "structure_before_relaxing_made_from_the_r2scan_host": {"lattice_angstrom": [[10.972, 0.326, 0.178], [0.326, 10.692, 0.306], [0.178, 0.302, 11.403]], "positions_angstrom": {"O1": [9.12, 1.11, 5.41], "O2": [6.64, 9.66, 9.04], "O3": [6.94, 6.23, 7.43], "O4": [2.41, 11.3, 6.2], "O5": [-0.69, 6.85, 5.86], "O6": [0.71, 10.57, 8.87], "O7": [4.7, 2.61, 10.35], "O8": [5.0, 7.22, 8.99], "O9": [5.05, 10.96, 4.93], "O10": [4.13, 5.21, 5.41], "O11": [1.78, 2.2, 9.85], "O12": [7.24, 2.14, 0.61], "O13": [6.12, 8.64, 3.87], "O14": [2.3, 6.56, 7.61], "O15": [3.1, 6.68, 10.69], "O16": [1.21, -0.17, 0.06], "O17": [9.2, 5.9, 4.28], "O18": [11.85, 8.94, 10.78], "O19": [10.72, 2.73, 11.84], "O20": [6.11, 3.66, 3.48], "O21": [3.36, 7.73, 4.37], "O22": [10.75, 1.38, 3.61], "O23": [0.74, 7.41, 3.54], "O24": [1.09, 4.45, 0.43], "O25": [10.9, 8.22, 8.24], "O26": [6.83, 5.93, 4.72], "O27": [7.34, 10.65, 6.46], "O28": [9.76, 2.86, 9.66], "O29": [2.49, 4.42, 9.53], "O30": [5.36, 8.13, 11.57], "O31": [5.08, 6.54, 2.51], "O32": [4.83, 9.87, 7.11], "O33": [9.37, 0.71, 1.64], "O34": [8.5, 4.32, 6.14], "O35": [7.92, 8.31, 6.05], "O36": [9.06, 9.84, 4.25], "O37": [0.17, 4.16, 8.31], "O38": [1.68, 2.04, 1.8], "O39": [10.62, 2.53, 6.91], "O40": [9.73, 5.13, 11.0], "O41": [7.64, 4.14, 8.94], "O42": [5.32, 7.67, 6.09], "O43": [-1.21, 10.54, 10.7], "O44": [2.3, 7.06, 1.43], "O45": [9.37, 5.84, 7.84], "O46": [1.03, 5.11, 5.94], "O47": [9.27, 8.24, 10.52], "O48": [0.05, 4.51, 2.79], "O49": [8.17, 2.11, 7.61], "O50": [3.13, 0.96, 8.37], "O51": [4.05, 9.06, 2.14], "O52": [7.53, 6.54, 10.31], "O53": [1.52, 9.93, 2.88], "O54": [2.13, 5.14, 3.78], "O55": [3.35, 3.11, 3.4], "O56": [2.87, 3.1, 7.06], "O57": [10.34, 6.9, 1.13], "O58": [4.72, 1.64, 1.7], "O59": [1.23, 2.74, 4.7], "O60": [5.44, 5.37, 10.97], "O61": [3.26, 9.29, 9.56], "O62": [6.61, 10.23, 1.36], "O63": [3.38, 4.55, 1.39], "O64": [5.05, 10.72, 10.9], "O65": [4.38, 2.5, 5.35], "O66": [4.72, 4.62, 8.47], "O67": [7.19, 1.25, 9.94], "O68": [7.52, 7.62, 1.45], "O69": [7.94, 5.13, 1.75], "O70": [11.21, 10.17, 6.13], "O71": [0.66, 6.06, 9.71], "O72": [6.82, 1.14, 3.43], "O73": [8.72, 3.01, 3.49], "O74": [9.09, 10.19, 8.16], "O75": [5.35, 1.66, 7.69], "Ta76": [4.45, 6.31, 12.17], "Ta77": [7.82, 4.61, 3.48], "Ta78": [5.12, 9.08, 9.89], "Ta79": [0.24, 5.82, 4.24], "Ta80": [0.33, 6.09, 7.58], "Ta81": [2.77, 3.79, 5.21], "Ta82": [5.98, 8.61, 1.94], "Ta83": [0.95, 6.64, -0.04], "Ta84": [8.39, 6.34, 6.15], "Ta85": [1.78, 3.88, 2.24], "Ta86": [0.42, 0.71, 1.55], "Ta87": [5.6, 1.16, 0.05], "Ta88": [11.29, 4.23, 10.46], "Ta89": [8.83, 1.56, -0.27], "Ta90": [9.37, 9.85, 6.15], "Ta91": [8.78, 6.74, 11.74], "Ta92": [8.68, 1.03, 3.46], "Ta93": [0.26, 1.14, 5.36], "Ta94": [10.26, 9.46, 9.58], "Ta95": [5.11, 2.06, 3.51], "Ta96": [3.45, 2.87, 8.94], "Ta97": [7.32, 11.47, 8.37], "Ta98": [3.45, 6.04, 8.92], "Ta99": [6.5, 5.53, 9.11], "Ta100": [6.09, 9.38, 5.7], "Ta101": [3.84, 0.93, 6.44], "Ta102": [4.97, 6.63, 4.59], "Ta103": [2.15, 10.82, 9.91], "Ta104": [9.28, 3.69, 7.79], "B105": [2.46, 8.34, 2.86]}}, "gap_in_hse06_ev": 4.84, "gap_in_r2scan_ev": 3.73, "levels": [{"charges": "0/−1", "above_valence_edge_in_hse06_ev": 2.3, "below_conduction_edge_in_hse06_ev": 2.54, "above_valence_edge_in_r2scan_ev": 1.36, "notes_on_hse06": ["Here the spin changes on the atoms beside the B, and hardly on the B itself."]}, {"charges": "−1/−2", "above_valence_edge_in_hse06_ev": 0.99, "below_conduction_edge_in_hse06_ev": 3.86, "above_valence_edge_in_r2scan_ev": 0.34, "notes_on_hse06": ["Here the spin changes on the atoms beside the B, and hardly on the B itself."]}, {"charges": "0/−2", "above_valence_edge_in_hse06_ev": 1.64, "below_conduction_edge_in_hse06_ev": 3.2, "above_valence_edge_in_r2scan_ev": 0.85}], "vertical_levels": [{"from_charge": "−1", "to_charge": "−2", "above_valence_edge_in_hse06_ev": 2.91, "below_conduction_edge_in_hse06_ev": 1.93}], "states_in_hse06": [{"charge": "0", "unpaired_electrons": 0, "carriers": "on or beside the defect", "lowest_of_the_charges_tried_at_fermi_levels": "below 1.64 eV", "formation_energy_in_r2scan_ev": 6.37, "bonds_of_the_added_B": "O at 1.35, O at 1.38, O at 1.41 Å", "new_bonds_between_anions": ["O23–O44 at 1.41 Å"], "other_minima": [{"uncorrected_energy_over_this_in_hse06_ev": 1.56, "unpaired_electrons": 0}], "unpaired_electrons_tried_in_either_method": [0, 2], "starts": {"HSE06": 2, "r²SCAN": 20}, "largest_force_ev_per_angstrom": 0.04, "relaxed_positions_of_atoms_that_moved_over_0.15_angstrom": {"O8": [4.79, 7.17, 9.16], "O10": [4.04, 5.32, 5.29], "O12": [7.36, 2.05, 0.64], "O15": [3.03, 6.83, 11.11], "O21": [3.41, 7.99, 4.01], "O22": [10.87, 1.23, 3.72], "O23": [0.7, 7.19, 3.06], "O29": [2.44, 4.33, 9.77], "O33": [9.61, 0.66, 1.69], "O40": [9.79, 5.26, 10.89], "O41": [7.51, 4.19, 8.88], "O44": [1.57, 7.03, 1.96], "O48": [0.0, 4.33, 2.9], "O52": [7.38, 6.55, 10.25], "O53": [2.04, 9.77, 2.97], "O57": [10.16, 6.87, 1.15], "O60": [5.46, 5.24, 11.05], "O63": [3.32, 4.65, 1.5], "O66": [4.5, 4.71, 8.61], "O71": [0.99, 6.15, 9.7], "Ta83": [0.8, 6.66, 0.13], "Ta86": [0.7, 0.41, 1.77], "Ta89": [8.97, 1.55, -0.2], "Ta91": [8.66, 6.71, 11.64], "Ta98": [3.13, 6.08, 9.2], "Ta99": [6.33, 5.56, 9.04], "Ta102": [4.87, 6.76, 4.5], "B105": [3.18, 8.95, 3.05]}}, {"charge": "−1", "unpaired_electrons": 1, "carriers": "on or beside the defect", "formation_energy_in_r2scan_ev": 7.73, "correction_included_in_hse06_ev": 0.33, "bonds_of_the_added_B": "O at 1.34, O at 1.35, O at 1.38 Å", "atoms_with_most_spin": [{"atom": "O21", "spin": 0.59, "from_the_added_atom_angstrom": 1.4, "bonds": "B at 1.38, Ta at 2.25 Å"}, {"atom": "O51", "spin": 0.4, "from_the_added_atom_angstrom": 1.4, "bonds": "B at 1.35, Ta at 2.12 Å"}], "other_minima": [{"uncorrected_energy_over_this_in_hse06_ev": 0.06, "unpaired_electrons": 1}], "unpaired_electrons_tried_in_either_method": [1], "starts": {"HSE06": 4, "r²SCAN": 19}, "largest_force_ev_per_angstrom": 0.023, "relaxed_positions_of_atoms_that_moved_over_0.15_angstrom": {"O5": [-1.06, 7.34, 6.23], "O10": [4.04, 5.33, 5.24], "O15": [2.98, 6.89, 10.57], "O17": [9.19, 5.92, 4.44], "O18": [11.75, 8.94, 10.98], "O21": [3.31, 8.11, 3.83], "O22": [10.89, 1.26, 3.7], "O23": [0.46, 7.36, 3.61], "O25": [11.1, 8.31, 8.45], "O33": [9.52, 0.67, 1.72], "O35": [7.66, 8.28, 5.95], "O40": [9.7, 5.01, 11.11], "O42": [5.04, 7.77, 5.93], "O44": [2.27, 6.71, 1.43], "O46": [0.7, 5.42, 5.96], "O48": [0.1, 4.4, 2.66], "O52": [7.43, 6.39, 10.49], "O53": [1.85, 9.85, 2.84], "O59": [1.24, 2.79, 4.86], "O60": [5.04, 5.53, 10.69], "O63": [3.56, 4.43, 1.38], "O69": [8.0, 5.13, 1.96], "Ta76": [4.19, 6.41, 12.17], "Ta77": [7.88, 4.54, 3.67], "Ta79": [0.23, 5.73, 4.1], "Ta80": [0.25, 6.2, 7.68], "Ta81": [2.87, 3.71, 5.11], "Ta84": [8.3, 6.43, 6.25], "Ta86": [0.55, 0.58, 1.62], "Ta90": [9.4, 9.66, 6.22], "Ta91": [8.79, 6.57, 11.82], "Ta92": [8.78, 0.97, 3.55], "Ta94": [10.23, 9.42, 9.74], "Ta102": [4.96, 6.69, 4.43], "B105": [2.95, 9.08, 2.93]}}, {"charge": "−2", "unpaired_electrons": 0, "lowest_of_the_charges_tried_at_fermi_levels": "above 1.64 eV", "formation_energy_in_r2scan_ev": 8.07, "correction_included_in_hse06_ev": 0.77, "bonds_of_the_added_B": "O at 1.36, O at 1.38, O at 1.40 Å", "unpaired_electrons_tried_in_either_method": [0], "starts": {"HSE06": 2, "r²SCAN": 13}, "largest_force_ev_per_angstrom": 0.021, "relaxed_positions_of_atoms_that_moved_over_0.15_angstrom": {"O5": [-1.08, 7.34, 6.22], "O10": [4.0, 5.33, 5.27], "O15": [2.98, 6.86, 10.56], "O17": [9.2, 5.87, 4.43], "O18": [11.76, 8.94, 10.97], "O21": [3.33, 7.98, 3.92], "O22": [10.93, 1.26, 3.74], "O23": [0.4, 7.3, 3.55], "O25": [11.09, 8.31, 8.45], "O33": [9.6, 0.64, 1.76], "O34": [8.34, 4.35, 6.18], "O35": [7.66, 8.28, 5.91], "O42": [5.09, 7.75, 5.96], "O44": [2.29, 6.76, 1.42], "O46": [0.68, 5.43, 5.95], "O48": [0.09, 4.32, 2.66], "O51": [4.09, 9.21, 2.08], "O52": [7.45, 6.42, 10.44], "O53": [1.95, 9.76, 2.89], "O54": [2.13, 5.0, 3.73], "O55": [3.38, 2.95, 3.37], "O59": [1.25, 2.8, 4.89], "O60": [5.08, 5.51, 10.71], "O63": [3.53, 4.43, 1.37], "O69": [7.97, 5.14, 1.93], "O70": [11.22, 10.17, 6.28], "Ta76": [4.2, 6.39, 12.17], "Ta77": [7.81, 4.59, 3.64], "Ta79": [0.22, 5.68, 4.08], "Ta80": [0.23, 6.2, 7.67], "Ta81": [2.9, 3.7, 5.11], "Ta84": [8.26, 6.42, 6.21], "Ta86": [0.65, 0.45, 1.71], "Ta89": [8.99, 1.59, -0.17], "Ta90": [9.41, 9.65, 6.19], "Ta92": [8.81, 1.02, 3.55], "Ta95": [5.22, 1.97, 3.45], "Ta102": [4.8, 6.77, 4.42], "B105": [3.1, 8.95, 2.97]}}]}